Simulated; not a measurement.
{"material": "GaN with Lu on 8.33% of the cation sites, as a (0001) film at 0% biaxial strain", "wanted": "its permittivity, stiffness and piezoelectric constants", "series": ["GaN with 4 X on cation sites, in a cell of 48 formula units, as a film at 0% strain: the element X changes", "GaN with n Lu on cation sites, in a cell of 48 formula units, as a film at 0% strain: the number n changes", "GaN with 4 Lu on cation sites, in a cell of 48 formula units, as a film: the strain changes"], "method": "Plane-wave PAW DFT in our DFT code, at 0 K, in a neutral periodic cell of 48 formula units, Ga44Lu4N48, with a smooth cutoff centred at 570 eV (510 in HSE06). Structures were searched with the learned potential PET-MAD, and relaxed on the forces of r²SCAN+rVV10. The cations are in one fixed quasi-random arrangement. The film is a bulk cell with no surfaces, whose plane is held at this strain from the same composition's stress-free wurtzite phase (positive is tensile). Its height is free. Values in r²SCAN, PBEsol and LDA are each relaxed again in that functional, on its own lattice. Gaps are between the last filled and the first empty level on four k-points that include Γ, after a search for lower electronic states, and HSE06's are on the r²SCAN+rVV10 structures. Optical permittivities and Born charges are by perturbation theory, on k-points that our DFT code refines. The ions' harmonic response, the stiffness and the Berry phases are by finite differences on a shifted 2×2×2 k-mesh.", "definitions": "Permittivities are relative and at fixed strain, stiffnesses are at fixed field, and piezoelectric constants are the proper ones. All are those of one domain, with no part from moving walls, hopping defects or a change of phase. Axis 3 is c, from a cation to the anion that it bonds along c, and the tensors are averaged about it. d33f = e33/C33 and e31f = e31 − e33·C13/C33 are a clamped film's, kt² = e33²/(e33² + ε₀·ε33·C33), and the sound speed is the longitudinal one at open circuit. Stiffnesses are the slopes of the stress in the strained state, and C13 is that of σ3. The effective polar frequency is that at which one vibration with all the Born charges' strength would give the ions' part of the permittivity. The shifts are means along axis 3, for a field or a strain along it, and linearity is tested only there. Coordinations are Hoppe's effective ones.", "known_errors": ["Mean errors of r²SCAN+rVV10 against measurements at room temperature, with marks that were set beforehand: undoped wurtzites' stiffness, 5% on 15 values (mark 10%); undoped wurtzites' piezoelectric constants, 17% on 6 values (mark 20%); undoped wurtzites' static permittivity, 8% on 5 values (mark 15%); d33 in wurtzite alloys other than AlScN, 57% on 4 values (mark 30%), which misses; their gain in d33, 37% on 6 changes with doping (mark 50%); wurtzites' optical permittivity, 12% on 11 values (mark 10%) and 37% on 5 changes with doping (mark 50%), which misses.", "For GaN alone, the sizes were off by these amounts: static permittivity +0 to +1% (2 values); stiffness −2 to +5% (5 values); optical permittivity +1% (1 value).", "Most alloys' measured values are films' or resonators', and laboratories differ by up to about half, so that error may not all be the method's. Strained films, GaN's piezoelectric constants and hosts other than AlN, GaN and ZnO weren't checked against measurements.", "Against denser k-meshes, in three alloys, the semilocal permittivities, stiffnesses and e33 moved by 0.2% at most, and the shears' e by under 2%.", "In 8 polar cells VASP, along our DFT code's patterns of shifts, differed on average by 12.6% in the ions' part of ε33, 1.2% in e33 and 0.3% in C33.", "In 12 nitride alloys, the standard deviation between two or three quasi-random arrangements was 0 to 8% in e33, 1 to 12% in d33f and 0 to 5% in ε33."], "phases": {"wurtzite": {"static_permittivity_33": {"r²SCAN+rVV10": 11.11, "r²SCAN": 11.2, "PBEsol": 11.76, "LDA": 11.28}, "static_permittivity_11": {"r²SCAN+rVV10": 9.82, "r²SCAN": 9.89, "PBEsol": 10.4, "LDA": 10.01}, "optical_permittivity_33": {"r²SCAN+rVV10": 5.69, "r²SCAN": 5.67, "PBEsol": 6.19, "LDA": 6.0}, "optical_permittivity_11": {"r²SCAN+rVV10": 5.52, "r²SCAN": 5.51, "PBEsol": 6.0, "LDA": 5.83}, "e33_C_per_m2": {"r²SCAN+rVV10": 1.03, "r²SCAN": 0.97, "PBEsol": 0.98, "LDA": 1.05}, "e31_C_per_m2": {"r²SCAN+rVV10": -0.49, "r²SCAN": -0.45, "PBEsol": -0.47, "LDA": -0.5}, "e15_C_per_m2": {"r²SCAN+rVV10": -0.3, "r²SCAN": -0.27, "PBEsol": -0.28, "LDA": -0.31}, "d33f_pm_per_V": {"r²SCAN+rVV10": 3.03, "r²SCAN": 2.85, "PBEsol": 3.04, "LDA": 3.03}, "e31f_C_per_m2": {"r²SCAN+rVV10": -0.82, "r²SCAN": -0.75, "PBEsol": -0.78, "LDA": -0.84}, "thickness_coupling_kt2_percent": {"r²SCAN+rVV10": 3.1, "r²SCAN": 2.7, "PBEsol": 2.8, "LDA": 3.1}, "C33_GPa": {"r²SCAN+rVV10": 342, "r²SCAN": 339, "PBEsol": 324, "LDA": 346}, "C11_GPa": {"r²SCAN+rVV10": 330, "r²SCAN": 327, "PBEsol": 312, "LDA": 332}, "C12_GPa": {"r²SCAN+rVV10": 137, "r²SCAN": 132, "PBEsol": 128, "LDA": 139}, "C13_GPa": {"r²SCAN+rVV10": 109, "r²SCAN": 106, "PBEsol": 104, "LDA": 113}, "C44_GPa": {"r²SCAN+rVV10": 88, "r²SCAN": 89, "PBEsol": 83, "LDA": 87}, "sound_speed_along_c_km_per_s": {"r²SCAN+rVV10": 7.33, "r²SCAN": 7.3, "PBEsol": 7.13, "LDA": 7.28}, "gap_eV": {"r²SCAN+rVV10": 2.41, "r²SCAN": 2.4, "PBEsol": 1.95, "LDA": 2.19, "HSE06": 3.27}, "lattice_constants_A": {"r²SCAN+rVV10": [3.221, 5.204], "r²SCAN": [3.228, 5.216], "PBEsol": [3.226, 5.215], "LDA": [3.195, 5.168]}, "what_explains_them_in_r²SCAN+rVV10": {"c_over_a": 1.616, "mean_u": 0.3788, "least_and_most_buckling_of_a_column_A": [0.52, 0.67], "volume_per_cation_site_A3": 23.38, "density_g_per_cm3": 6.569, "by_element": {"Ga": {"coordination": 4.0, "bond_A": 1.951, "bader_charge_e": 1.66, "born_charge_11_33_e": [2.65, 2.78], "shift_against_N_pm_per_MV_per_cm": 0.24, "shift_against_N_pm_per_percent_of_strain": 0.79}, "Lu": {"coordination": 4.0, "bond_A": 2.144, "bader_charge_e": 1.96, "born_charge_11_33_e": [2.81, 3.15], "shift_against_N_pm_per_MV_per_cm": 0.35, "shift_against_N_pm_per_percent_of_strain": 2.93}, "N": {"coordination": 3.9, "bond_A": 1.959, "bader_charge_e": -1.68, "born_charge_11_33_e": [-2.67, -2.81]}}, "mean_stress_in_the_plane_GPa": 0.0, "effective_polar_frequency_11_33_per_cm": [544, 510], "ions'_part_of_the_permittivity_33": {"linear": 5.43, "between fields of ±1 MV/cm": 5.43}, "with_the_ions_clamped": {"e33_C_per_m2": -0.86, "C33_GPa": 431}, "ions'_part_of_e33_C_per_m2": {"linear": 1.9, "between strains of ±0.5%": 1.9}}}}, "changes": {"from": "GaN with Lu on 8.33% of the cation sites, stress-free", "the wurtzite phase's static permittivity along c": {"r²SCAN+rVV10": 0.0, "r²SCAN": 0.0, "PBEsol": 0.0, "LDA": 0.0, "methods_agree_on_the_sign": "too close to tell"}, "the wurtzite phase's e33, in C/m²": {"r²SCAN+rVV10": 0.0, "r²SCAN": 0.0, "PBEsol": 0.0, "LDA": 0.0, "methods_agree_on_the_sign": "too close to tell"}, "the wurtzite phase's d33 with its plane clamped, in pm/V": {"r²SCAN+rVV10": 0.0, "r²SCAN": 0.0, "PBEsol": 0.0, "LDA": 0.0, "methods_agree_on_the_sign": "too close to tell"}, "the wurtzite phase's thickness coupling kt², in %": {"r²SCAN+rVV10": 0.0, "r²SCAN": 0.0, "PBEsol": 0.0, "LDA": 0.0, "methods_agree_on_the_sign": "too close to tell"}, "the wurtzite phase's C33, in GPa": {"r²SCAN+rVV10": 0, "r²SCAN": 0, "PBEsol": 0, "LDA": 0, "methods_agree_on_the_sign": "too close to tell"}}, "r²SCAN+rVV10_structure_of_the_wurtzite_phase": {"cell_A": [[9.663, 0.0, 0.0], [0.0, 11.158, 0.0], [0.0, 0.0, 10.408]], "fractional_positions": {"Ga": "0.9993 0.0017 0.0002; 0.1653 0.2503 0.9990; 0.0013 0.1668 0.2507; 0.1596 0.4151 0.2474; 0.9951 0.9997 0.5006; 0.1611 0.2514 0.5006; 0.9998 0.1671 0.7498; 0.1637 0.4180 0.7530; 0.9986 0.5005 0.9999; 0.1647 0.7496 0.0000; 0.0022 0.6671 0.2505; 0.1609 0.9156 0.2467; 0.9943 0.4986 0.5010; 0.1600 0.7529 0.5005; 0.0004 0.6656 0.7497; 0.1633 0.9163 0.7549; 0.3323 0.0001 0.0023; 0.5004 0.2473 0.0039; 0.3302 0.1709 0.2478; 0.5048 0.4095 0.2497; 0.5055 0.2457 0.4969; 0.3313 0.1622 0.7531; 0.3316 0.5012 0.0079; 0.4965 0.7521 0.9960; 0.3296 0.6756 0.2483; 0.5013 0.9195 0.2465; 0.5047 0.7530 0.5048; 0.3288 0.6699 0.7518; 0.5009 0.9172 0.7538; 0.6682 0.0003 0.9998; 0.8339 0.2490 0.0002; 0.6692 0.1644 0.2500; 0.8359 0.4113 0.2506; 0.6731 0.9980 0.4999; 0.8336 0.2489 0.4999; 0.6688 0.1609 0.7495; 0.8380 0.4157 0.7511; 0.6686 0.4965 0.0011; 0.8380 0.7527 0.9977; 0.8376 0.9201 0.2499; 0.6757 0.4994 0.5028; 0.8349 0.7506 0.5039; 0.6710 0.6696 0.7519; 0.8357 0.9174 0.7508", "Lu": "0.3329 0.9999 0.4944; 0.5003 0.4134 0.7491; 0.3299 0.5032 0.4842; 0.6669 0.6681 0.2458", "N": "0.0004 0.0039 0.1870; 0.1644 0.2510 0.1858; 0.9985 0.1644 0.4395; 0.1456 0.4099 0.4321; 0.0002 0.0014 0.6895; 0.1671 0.2506 0.6904; 0.9999 0.1670 0.9376; 0.1663 0.4175 0.9424; 0.9970 0.5013 0.1873; 0.1637 0.7500 0.1865; 0.9980 0.6639 0.4398; 0.1479 0.9120 0.4322; 0.0002 0.4995 0.6895; 0.1635 0.7526 0.6895; 0.0005 0.6657 0.9371; 0.1651 0.9165 0.9429; 0.3304 0.0023 0.1940; 0.5009 0.2447 0.1903; 0.3311 0.1840 0.4330; 0.5189 0.4098 0.4394; 0.3306 0.9961 0.7016; 0.5000 0.2304 0.6832; 0.3327 0.1670 0.9417; 0.4972 0.4159 0.9552; 0.3332 0.5013 0.2012; 0.4855 0.7593 0.1800; 0.3331 0.6898 0.4345; 0.5186 0.9117 0.4327; 0.3195 0.5077 0.6903; 0.4999 0.7503 0.6940; 0.3311 0.6663 0.9403; 0.5005 0.9191 0.9409; 0.6693 0.9997 0.1871; 0.8354 0.2468 0.1885; 0.6709 0.1626 0.4376; 0.8342 0.4137 0.4383; 0.6689 0.9960 0.6889; 0.8327 0.2492 0.6888; 0.6671 0.1667 0.9385; 0.8345 0.4148 0.9386; 0.6699 0.4846 0.1860; 0.8495 0.7592 0.1833; 0.6685 0.6657 0.4524; 0.8346 0.9147 0.4385; 0.6826 0.5067 0.6891; 0.8367 0.7524 0.6919; 0.6676 0.6668 0.9440; 0.8342 0.9184 0.9379"}}, "run_times": ["one phase's search with PET-MAD, and its r²SCAN+rVV10 relaxations in our DFT code (96 atoms): 175 s on 4 vCPUs (AMD EPYC).", "one phase's search with PET-MAD, and its r²SCAN+rVV10 relaxations in our DFT code (96 atoms): 116 s on 8 vCPUs (AMD EPYC).", "one phase's r²SCAN+rVV10 relaxations in our DFT code as a clamped film, with starts and steps from PET-MAD (96 atoms): 155 s on 8 vCPUs (Intel Xeon).", "r²SCAN+rVV10 relaxations and responses to fields and strains, for 1 phase, in our DFT code (96 atoms): 120 s on one H100.", "the phases relaxed again in r²SCAN, in our DFT code, with steps from PET-MAD (96 atoms): 146 s on 8 vCPUs (Intel Xeon).", "r²SCAN relaxations and responses to fields and strains, for 1 phase, in our DFT code (96 atoms): 3,372 s on 16 vCPUs (AMD EPYC).", "the phases relaxed again in PBEsol, in our DFT code, with steps from PET-MAD (96 atoms): 108 s on 8 vCPUs (AMD EPYC).", "PBEsol relaxations and responses to fields and strains, for 1 phase, in our DFT code (96 atoms): 4,968 s on 16 vCPUs (Intel Xeon 6975P-C).", "the phases relaxed again in LDA, in our DFT code, with steps from PET-MAD (96 atoms): 84 s on 8 vCPUs (Intel Xeon).", "LDA relaxations and responses to fields and strains, for 1 phase, in our DFT code (96 atoms): 7,226 s on 16 vCPUs (Intel Xeon).", "HSE06 single points in our DFT code, with a search for lower electronic states (96 atoms): 351 s on 16 vCPUs (Intel Xeon)."]}